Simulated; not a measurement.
{"formula": "NiPt2Sn8", "space_group": "P-1", "property": "orbital make-up of the electronic states", "method": {"name": "r²SCAN, with Löwdin's projections of the states", "program": "our DFT code", "known_error": "In our tests on 61 crystals, our DFT code and VASP agreed within 0.05 eV on a centre and 1 point on a share nine times in ten, but another choice of orbitals often changes a share by 10 to 60% of itself, and typically moves a centre by 0.1 eV, or by 0.3 for an early metal's d and 0.7 for a metal's p."}, "notes": ["Our DFT code projects the states on free atoms' orbitals, made orthogonal by Löwdin's method, and our own script averages over energy, so counts and shares are approximate.", "A shell's centre is the mean energy of the middle 80% of its filled states, over all its element's atoms, and its marks are the means around their 10% and 90% points. Its count includes its share of the bonds, so a formally empty shell has one too.", "Energies are from the Fermi level, and states are counted down to −12 eV, or −17 for Sn 5s and Sn 5p. A shell may have gaps between its marks, so its centre is a mean and needn't be a level. Weight in a distant band can pull a mark far out, and the centre too.", "Densities of states are of both spins, and are converged to about 5%, except beside narrow peaks and in dips. Those at the Fermi level are averaged over about 0.1 eV, so beside a steep edge they take in its tail.", "The rest of the states lies in shells that aren't named, such as most elements' outer s, or in no orbital, as between the atoms. Most metals' empty p shells aren't projected on, so their neighbours' counts and shares take in part of that weight.", "These states are calculated without spin–orbit coupling, which would split Pt 5d and Sn 5p.", "The remaining notes are on the crystal's structure and ground state.", "r²SCAN puts grey tin, the reference for Sn, about 0.1 eV per atom too far below white tin, the metal (against the real difference in Mehl et al., arXiv:2010.07168). So a metal's formation energy can be about 0.1 eV too high for each Sn atom, as our fit to measured intermetallics also finds, with a wide scatter. That changes its energy above the hull only where elemental Sn is a competing phase."], "caution": "The crystal's structure or ground state is in some doubt; see the notes after the results.", "values": {"filled_shells": {"Ni 3d": {"electrons_per_atom": 8.9, "centre_eV": -2.33, "lower_mark_eV": -3.4, "upper_mark_eV": -1.4}, "Pt 5d": {"electrons_per_atom": 9.0, "centre_eV": -3.78, "lower_mark_eV": -5.8, "upper_mark_eV": -2.0}, "Sn 5s": {"electrons_per_atom": 1.6, "centre_eV": -7.04, "lower_mark_eV": -10.0, "upper_mark_eV": -2.2}, "Sn 5p": {"electrons_per_atom": 2.4, "centre_eV": -3.35, "lower_mark_eV": -8.2, "upper_mark_eV": -0.7}}, "states_at_the_fermi_level_per_eV_per_atom": 0.35, "mean_states_per_eV_per_atom_in_ranges_from_the_fermi_level": {"−1.5 to 0 eV": 0.5, "−0.3 to 0 eV": 0.38, "0 to 0.3 eV": 0.35, "0 to 1.5 eV": 0.4}, "shares_at_the_fermi_level_percent": {"Sn 5p": 66, "Sn 5s": 12, "Pt 5d": 10, "Ni 3d": 6, "the rest": 6}, "states_at_the_fermi_level_per_eV_per_atom_of_its_element": {"Ni 3d": 0.24, "Pt 5d": 0.19, "Sn 5s": 0.06, "Sn 5p": 0.32}}, "structure": {"cell": {"a": 5.598, "b": 6.817, "c": 7.036, "alpha": 105.95, "beta": 91.57, "gamma": 98.07}, "sites": [["Ni", "1a", 0, 0, 0], ["Pt", "2i", 0.3314, 0.4331, 0.6273], ["Sn", "2i", 0.1732, 0.6791, 0.4054], ["Sn", "2i", 0.1802, 0.6691, 0.9602], ["Sn", "2i", 0.2776, 0.0838, 0.7423], ["Sn", "2i", 0.3391, 0.1889, 0.2527]], "relaxed_in": "r²SCAN", "starting_structure": "a calculated one from the Alexandria database"}, "ground_state": {"method": "r²SCAN", "program": "our DFT code", "energy_above_hull_meV_per_atom": 109, "magnetic_order": "none"}, "notes_on_the_results": {"notes": ["Within 1.5 eV of the Fermi level the density of states, per eV and atom and averaged over about 0.1 eV, is highest (0.65) at the lower end of that range. Within 1.5 eV of the Fermi level it is lowest (0.34) at +0.10 eV.", "The remaining notes are on the crystal's structure and ground state.", "Started from a learned potential's guess instead, DFT relaxes the crystal into another form, with space group P-1 and 23.31 Å³ per atom, which is 4 meV per atom lower."]}, "run_times": {"this_property": ["Our DFT code, r²SCAN single point with density of states (11 atoms, 252 k-points, 1,200-point k-mesh for the density of states): 1.8 min on 16 vCPUs (Intel Xeon)."]}}